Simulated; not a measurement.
{"series": "Loss of NCO from Bi(NCO)Z2 as a radical, in the gas", "what_changes": "the ligand Z, which stays", "about": "These values are gathered from the members' own records, and the series may have further members that aren't given here. A pair of members is compared in the methods that have both. The methods disagree on it if two put it in opposite orders, each by more than any stated margin, and it's otherwise too close to tell if one is within that margin. Signs are counted likewise. A percentage is null where the mean size is within the margin. Agreement between methods doesn't show that they're right.", "quantities": [{"quantity": "the reaction's enthalpy at 298 K, in kJ/mol", "methods_and_checks": ["Single points, in Gaussian bases, on PBE0-D3(BJ) structures, with shared vibrational and spin–orbit terms. CCSD(T) is in a triple-zeta basis, with MP2's correction to quadruple zeta. A member may never have been made. The check that follows covers only the members that are marked as within it. On 36 measured main-group bond enthalpies (nearly all to H, halogens or alkyls, and none of them to Ga or In), ωB97M-V is off by a mean of 10 kJ/mol (3.1%), and passes the marks that were set beforehand."], "members": [{"member": "BiH2(NCO) (Z = H)", "ωB97M-V": 275.3, "PBE0-D3(BJ)": 278.8, "r²SCAN-D4": 269.9, "ωB97M(2)": 284.3, "CCSD(T)": 277.2}, {"member": "BiMe2(NCO) (Z = Me)", "ωB97M-V": 307.5, "PBE0-D3(BJ)": 309.6, "r²SCAN-D4": 302.0, "ωB97M(2)": 317.5, "CCSD(T)": 309.9}, {"member": "BiCl2(NCO) (Z = Cl)", "ωB97M-V": 279.6, "PBE0-D3(BJ)": 284.3, "r²SCAN-D4": 279.8, "ωB97M(2)": 291.7, "CCSD(T)": 285.0}, {"member": "Bi(NCO)3 (Z = NCO, isocyanato)", "ωB97M-V": 288.9, "PBE0-D3(BJ)": 292.1, "r²SCAN-D4": 287.4, "ωB97M(2)": 300.5, "CCSD(T)": 295.0}], "agreement": {"margin": 4.0, "all methods": {"on_each_member's_sign": {"agree": 4, "disagree": 0}, "on_each_pair's_order": {"agree": 6, "disagree": 0}}, "PBE0-D3(BJ) against ωB97M-V": {"on_each_member's_sign": {"agree": 4, "disagree": 0}, "on_each_pair's_order": {"agree": 6, "disagree": 0}, "mean_difference": 3.38, "mean_absolute_difference_as_percent_of_the_mean_size": 1.2, "mean_absolute_difference_in_changes_between_members_as_percent_of_their_mean_size": 7.6}, "r²SCAN-D4 against ωB97M-V": {"on_each_member's_sign": {"agree": 4, "disagree": 0}, "on_each_pair's_order": {"agree": 6, "disagree": 0}, "mean_difference": -3.05, "mean_absolute_difference_as_percent_of_the_mean_size": 1.1, "mean_absolute_difference_in_changes_between_members_as_percent_of_their_mean_size": 19.8}, "ωB97M(2) against ωB97M-V": {"on_each_member's_sign": {"agree": 4, "disagree": 0}, "on_each_pair's_order": {"agree": 6, "disagree": 0}, "mean_difference": 10.7, "mean_absolute_difference_as_percent_of_the_mean_size": 3.7, "mean_absolute_difference_in_changes_between_members_as_percent_of_their_mean_size": 10.3}, "CCSD(T) against ωB97M-V": {"on_each_member's_sign": {"agree": 4, "disagree": 0}, "on_each_pair's_order": {"agree": 6, "disagree": 0}, "mean_difference": 3.95, "mean_absolute_difference_as_percent_of_the_mean_size": 1.4, "mean_absolute_difference_in_changes_between_members_as_percent_of_their_mean_size": 14.7}}}, {"quantity": "the length of the bond that breaks, in Å", "methods_and_checks": ["Relaxed in PBE0-D3(BJ), in the DFT code. On 33 measured gas-phase bond lengths, PBE0-D3(BJ) is off by a mean of 0.009 Å (0.5%), and passes the marks that were set beforehand."], "members": [{"member": "BiH2(NCO) (Z = H)", "PBE0-D3(BJ)": 2.141}, {"member": "BiMe2(NCO) (Z = Me)", "PBE0-D3(BJ)": 2.156}, {"member": "BiCl2(NCO) (Z = Cl)", "PBE0-D3(BJ)": 2.116}, {"member": "Bi(NCO)3 (Z = NCO, isocyanato)", "PBE0-D3(BJ)": 2.124}]}]}